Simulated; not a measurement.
{"formula": "CrSbS3", "space_group": "Pnma", "property": "a calculation that gave no result", "of": {"calculation": "magnetocrystalline anisotropy", "settings": {"functional": "r2SCAN", "self-consistent": false}}, "method": {"name": "magnetocrystalline anisotropy, for the crystal as relaxed in r²SCAN+rVV10", "program": "dft"}, "notes": ["The remaining notes are on the crystal's structure and ground state.", "Without a U, the gap in r²SCAN+rVV10 of a compound with moments on an open d shell can be several times too narrow.", "r²SCAN+rVV10 can choose the wrong magnetic order, or give one to a crystal that really has none."], "structure": {"cell": {"a": 8.773, "b": 3.632, "c": 12.758}, "sites": [["Cr", "4c", 0.157, 0.25, 0.0451], ["Sb", "4c", 0.0262, 0.25, 0.6623], ["S", "4c", 0.1719, 0.25, 0.4884], ["S", "4c", 0.2881, 0.25, 0.2122], ["S", "4c", 0.4996, 0.25, 0.606]], "relaxed_in": "r²SCAN+rVV10", "starting_structure": "a calculated one from the Materials Project"}, "ground_state": {"method": "r²SCAN+rVV10", "program": "dft", "energy_above_hull_meV_per_atom": 0, "magnetic_order": "ferromagnetic"}, "notes_on_the_results": {"notes": ["The anisotropy is not settled, since the spins' response to spin–orbit coupling comes out unstable. An unstable response may be the method's fault, or the calculated collinear order may be no minimum."]}, "run_times": {"this_calculation": ["r²SCAN single point with force-theorem magnetic anisotropy, stopped by an error, 3 runs (20 atoms, 30 k-points, spin-polarised): 28 to 64 s each on 16 vCPUs, summing to 2.5 min."]}}